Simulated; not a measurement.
{"formula": "FeGaF5", "space_group": "C2/m", "property": "electric field gradients and quadrupole couplings", "method": {"name": "r²SCAN+U (U = 2.5 eV on Fe)", "program": "dft", "known_error": "In our tests on 74 crystals, none a known magnet or with a U, 83 quadrupole couplings lay typically 10% from the measured ones, but small ones can be far off, and in four salts with nearly degenerate d orbitals Fe's Mössbauer splittings were mostly 1.6 to 3 times too large."}, "notes": ["The gradients are for atoms at rest. Vzz is the tensor's principal value of largest size. A coupling is the size of eQVzz/h, for the isotope's tabulated quadrupole moment Q (Stone, IAEA, INDC(NDS)-0833, 2021). A site's number counts its element's sites in the structure's order.", "The gradients are those of the magnetic state, whose order, uneven filling of the orbitals or slight distortion can give a site a gradient or an asymmetry that the structure's symmetry forbids. Where it makes a site's atoms differ, the largest is given. An NQR line leaves out the hyperfine field of that order, which would split it.", "The remaining notes are on the crystal's structure and ground state.", "In our tests on five chlorides and bromides, the gap in r²SCAN with a U was up to 1.5 eV too narrow. We have tested no fluoride, whose gap may be several eV too narrow.", "r²SCAN+U can choose the wrong magnetic order, or give one to a crystal that really has none.", "With a U, an order of the d orbitals can distort a crystal far more than it really does."], "caution": "Some of these results are doubtful; see the notes after them.", "structure": {"cell": {"a": 9.65, "b": 3.709, "c": 6.259, "beta": 128.48}, "sites": [["Fe", "2a", 0, 0, 0], ["Ga", "2d", 0, 0.5, 0.5], ["F", "2c", 0, 0, 0.5], ["F", "4i", 0.2525, 0, 0.2934], ["F", "4i", 0.4752, 0, 0.1754]], "relaxed_in": "r²SCAN+U (U = 2.5 eV on Fe)", "starting_structure": "a calculated one from the Alexandria database"}, "values": {"sites": {"Fe": {"Vzz_1e21_V_per_m2": 11.3, "asymmetry": 0.61}, "Ga": {"Vzz_1e21_V_per_m2": 0.98, "asymmetry": 0.65, "Vzz_axis": "along b (towards a neighbouring F)", "isotope": "69Ga", "quadrupole_coupling_size_MHz": 4.06, "highest_NQR_line_MHz": 2.17}, "F1": {"Vzz_1e21_V_per_m2": 15.1, "asymmetry": 0.13}, "F2": {"Vzz_1e21_V_per_m2": 13.3, "asymmetry": 0.07}, "F3": {"Vzz_1e21_V_per_m2": -8.26, "asymmetry": 0.8}}}, "ground_state": {"method": "r²SCAN+U", "program": "dft", "energy_above_hull_meV_per_atom": 27, "magnetic_order": "antiferromagnetic"}, "notes_on_the_results": {"notes": ["By Löwdin's projections, Ga's p orbital along the axis of Vzz holds 0.36 electrons, and the two across it 0.36 each on average. These counts move charge from anions to cations, so they compare only between sites with like neighbours, and to about 0.03 electron. In our tests an imbalance of under 0.2 electron followed the gradient poorly.", "Where the asymmetry is near 1, Vzz's sign and axis say little.", "The remaining notes are on the crystal's structure and ground state.", "The crystal's relaxation began in space group C2/c with 14 atoms in the primitive cell, and ended within 0.03 Å of the higher symmetry of space group C2/m.", "The electrons with a U may settle in several states, and this is the lowest that a search found in this cell."]}, "run_times": {"this_property": ["r²SCAN+U single point with electric field gradients (28 atoms, 120 k-points, spin-polarised): 42 s on 16 vCPUs (AMD EPYC).", "r²SCAN+U single point (28 atoms, 120 k-points, spin-polarised): 48 s on 16 vCPUs (AMD EPYC).", "Together these used 24 vCPU-minutes."]}}